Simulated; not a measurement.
{"molecule": "BiH2", "what": "The cross section and rate for the ionisation of bismuth dihydride by electrons, with its polarisability, in the gas", "formula": "H2Bi", "about": "Each species is calculated as one molecule in vacuum, in its lowest form found. Molecules are chosen to fill series, and some have never been made.", "series": ["The ions of MH2, in the gas", "The ions of BiX2, in the gas", "The ions of BiHₙ, in the gas"], "method": {"structure": "The lowest form found of the neutral, a doublet, from starts that the learned potential OrbMol-v2 proposed. It was relaxed in ωB97X-D3(BJ), in PySCF.", "cross_section": "The binary-encounter-Bethe (BEB) model of Kim and Rudd (Phys. Rev. A 50, 3954), a formula with no fitted constant, on the binding and kinetic energies of Hartree–Fock orbitals from PySCF 2.15.1. Those are in def2-TZVP. The level with the largest share (93%) of the orbital that ωB97X-D3(BJ)'s ion lacks is moved to ωB97M-V's vertical ionisation energy, as is any that lies above that, and the others keep Hartree–Fock's energies, which are often too deep. The rates depend strongly on those levels, so they're rougher than the peak. It's the total over all the ions that a collision gives, but leaves out excitation followed by autoionisation. Orbitals of like energies are listed together. Atoms beyond Ne have that basis uncontracted, and SBKJC core potentials, after Huo and Kim (Chem. Phys. Lett. 319, 576). Ionisation from those cores is left out.", "on_G₀W₀'s_levels": "The same sum, on ωB97X-D3(BJ)'s orbitals in that basis, with their binding energies from PySCF's G₀W₀ (density-fitted, by analytic continuation), and with no level moved. Each estimates a band of the photoelectron spectrum, without spin–orbit coupling, though beyond about 20 eV a real band often breaks up into satellites. Levels that DFT puts deeper than 40 eV only keep DFT's energies, and are marked so. A level's make-up is Löwdin's, in the free atoms' orbitals. Each spin has levels of its own, which only roughly stand for the ion's multiplets.", "dipole_and_polarisability": "ωB97M-V without its VV10 term, in PySCF, with all electrons in x2c-TZVPPall and diffuse functions. The polarisability is the electronic part alone, from the dipole in small static fields."}, "checks_against_measurements": ["On 13 measured peak cross sections of main-group molecules (etchants, CO2 and halides of Si, Ga, Ge and Sn), BEB on Hartree–Fock's levels is off by a mean of 1.54 Å² (20.6%), and it misses the limits that were set beforehand (20% in values, 50% in their differences, and 85% of those with the right sign). Its mean signed error is -9.8%, and its largest is 3.71 Å². Its differences between related molecules are 38% off, and 10 of the 11 that are clearly not zero have the right sign. On those 13, BEB on G₀W₀'s levels is off by 22.7%, and misses the limits too. On 7 more (alcohols, oxides of nitrogen and C2H2), which are too few to judge, the two are off by 12.5% and 20.6%, or 16.1% and 19.5% with a rough value for SiMe4.", "The rates, and the cross sections away from the peak, aren't checked.", "On 240 measured photoelectron bands up to 20 eV, of 50 small closed-shell molecules with no metal (matched in order), G₀W₀ is off by a mean of 0.24 eV (1.6%) and at most 1.0 eV, which passes the limit of 3% that was set beforehand. On 58 measured first bands of closed shells, many with heavy atoms, G₀W₀ is off by a mean of 0.15 eV (1.3%) and at most 0.5 eV, which passes the limit of 3% that was set beforehand. Radicals' aren't checked.", "On 16 measured polarisabilities (of hydrides, halides, three metallocenes and OsO4), ωB97M-V is off by a mean of 0.31 Å³ (3.6%), which passes the limit of 6% that was set beforehand, as do its trends. It had no case like this one, so this counts as unchecked."], "vertical_ionisation_energy_eV": {"ωB97M-V": 8.16, "PBE0-D3(BJ)": 8.24, "r²SCAN-D4": 8.36, "B2GP-PLYP-D3(BJ)": 8.14, "CCSD(T)": 8.11}, "Hartree–Fock_orbitals_[binding_eV,kinetic_eV,electrons]": [[8.5, 9.0, 1, "moved to the ionisation energy"], [10.2, 11.3, 1], [10.5, 11.1, 1], [12.0, 12.1, 2], [19.8, 8.6, 1], [21.4, 8.2, 1]], "BEB_cross_section_Å²": {"10 eV": 0.373, "12 eV": 1.07, "15 eV": 2.41, "20 eV": 3.95, "30 eV": 5.6, "50 eV": 6.25, "70 eV": 5.98, "100 eV": 5.33, "200 eV": 3.75, "500 eV": 2.01, "1000 eV": 1.17}, "its_peak": {"eV": 48, "Å²": 6.25}, "BEB_rate_coefficient_for_Maxwellian_electrons_m³_per_s": {"kT = 2 eV": {"value": 5.5e-16, "with_the_methods'_highest_and_lowest_ionisation_energies": [5e-16, 5.6e-16]}, "kT = 3 eV": {"value": 3.3e-15, "with_the_methods'_highest_and_lowest_ionisation_energies": [3.1e-15, 3.3e-15]}, "kT = 5 eV": {"value": 1.6e-14, "with_the_methods'_highest_and_lowest_ionisation_energies": [1.5e-14, 1.6e-14]}, "kT = 10 eV": {"value": 6.2e-14, "with_the_methods'_highest_and_lowest_ionisation_energies": [6.1e-14, 6.2e-14]}}, "on_G₀W₀'s_levels": {"G₀W₀_levels_[binding_eV,kinetic_eV,electrons,make-up]": [[8.4, 9.1, 1, "99% Bi 6p"], [10.3, 11.5, 1, "55% Bi 6p, 29% H 1s"], [10.6, 11.5, 1, "55% Bi 6p, 31% H 1s"], [11.7, 12.3, 2, "58% H 1s, 41% Bi 6p"], [18.6, 8.6, 1, "74% Bi 6s, 25% H 1s"], [19.4, 8.5, 1, "78% Bi 6s, 21% H 1s"]], "BEB_cross_section_Å²": {"10 eV": 0.312, "12 eV": 1.0, "15 eV": 2.35, "20 eV": 3.93, "30 eV": 5.65, "50 eV": 6.33, "70 eV": 6.06, "100 eV": 5.41, "200 eV": 3.8, "500 eV": 2.03, "1000 eV": 1.19}, "its_peak": {"eV": 49, "Å²": 6.33}, "BEB_rate_coefficient_for_Maxwellian_electrons_m³_per_s": {"kT = 2 eV": 5e-16, "kT = 3 eV": 3.1e-15, "kT = 5 eV": 1.6e-14, "kT = 10 eV": 6.2e-14}, "agreement": "Its first level, at 8.36 eV, is within 1% of ωB97M-V's vertical ionisation energy without its spin–orbit shift. Its peak is 1% above that on Hartree–Fock's levels, and its rate at kT = 3 eV is 5% below theirs."}, "in_ωB97M-V": {"dipole_moment_D": 0.92, "mean_polarisability_Å³": 7.54}, "atoms_in_ωB97X-D3(BJ)_Å": "Bi 0.000 0.000 0.000; H -1.726 -0.128 -0.413; H 0.317 -1.552 -0.811", "run_times": ["ωB97X-D3(BJ) relaxations of a neutral species, with its vibrations, and its single points in four functionals and with spin–orbit coupling, and its ions at that structure, its Hartree–Fock orbitals and its dipole in small fields, in PySCF (3 atoms): 105 s on 4 vCPUs (AMD EPYC).", "ωB97X-D3(BJ) single points of a neutral and its cation, with the neutral's Hartree–Fock orbitals and G0W0 levels, in PySCF (3 atoms): 12 s on 4 vCPUs (AMD EPYC)."]}